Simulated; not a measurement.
{"formula": "WGe2", "space_group": "I4/mmm", "property": "electron–phonon coupling and superconductivity", "method": {"name": "Harmonic phonons and their coupling to the electrons by linear response in PBEsol, with spin–orbit coupling, and then the isotropic Eliashberg equations, with an assumed μ* of 0.13, the conventional value (arXiv:cond-mat/9604124), which we take at the phonons' root mean square energy", "program": "dft", "known_error": "In our tests on 11 heavy superconductors it gave 0.4 to 3.4 times the measured transition temperatures, and typically 0.8 times."}, "notes": ["The mesh of phonons stands for a supercell 12 Å wide. The electrons' smearing of 0.4 eV, with which the phonons were calculated, can hide a weak charge-density wave. For the sums over the Fermi surface, the phonons and their coupling were interpolated onto a much denser mesh.", "A transition temperature of zero means that none was found down to 0.1 K.", "Our own script gets the gap at 0 K, which is Δ and not 2Δ, from the isotropic transition by Mitrović's fit, the coherence length from that gap, and the penetration depth from λ and the plasma energy, as means over directions for a crystal without defects.", "It's in PBEsol since the DFT code's linear response in r²SCAN doesn't take spin–orbit coupling.", "The remaining notes are on the crystal's structure and ground state.", "The measured crystal that matches it was made under high pressure, and may be only metastable at normal pressure.", "A real form can lie above another if it is made at high pressure or temperature. DFT can also misrank two forms, as r²SCAN puts rutile above anatase, and hcp Co above bcc."], "caution": "Some of these results are doubtful; see the notes after them.", "structure": {"cell": {"a": 3.323, "c": 8.179}, "sites": [["W", "2a", 0, 0, 0], ["Ge", "4e", 0, 0, 0.3377]], "relaxed_in": "r²SCAN", "starting_structure": "a calculated one from the Materials Project"}, "values": {"electron_phonon_coupling_lambda": 0.4, "lambda_by_the_element_that_moves": {"W": 0.23, "Ge": 0.16}, "three_lowest_branches_share_of_lambda_percent": 63, "most_strongly_coupled_share_of_the_zone_that_gives_half_of_lambda_percent": 30, "superconducting_temperature_K": 0.3, "superconducting_temperature_at_other_mu_star_K": {"0.10": 0.72, "0.16": 0}, "superconducting_temperature_anisotropic_K": 0.37, "superconducting_temperature_by_mcmillans_formula_K": 0.33, "superconducting_temperature_by_allen_and_dynes_formula_K": 0.34, "superconducting_gap_meV": 0.045, "london_penetration_depth_nm": 69, "coherence_length_nm": 1400, "sommerfeld_coefficient_with_phonon_enhancement_mJ_per_K2_per_mol_of_formula_units": 3.6, "states_of_both_spins_at_fermi_level_per_eV_per_atom": 0.36, "plasma_energy_eV": 3.4, "root_mean_square_fermi_speed_1e6_m_per_s": 0.42, "coupling_weighted_logarithmic_mean_phonon_energy_meV": 17, "coupling_weighted_root_mean_square_phonon_energy_meV": 19, "lambda_times_mean_square_phonon_energy_meV2": 140, "phonon_energy_below_which_half_of_lambda_lies_meV": 16, "highest_phonon_energy_meV": 34}, "ground_state": {"method": "r²SCAN", "program": "dft", "energy_above_hull_meV_per_atom": 127, "magnetic_order": "none"}, "notes_on_the_results": {"notes": ["The values aren't for the structure given, but for the one to which it relaxes again in PBEsol without spin–orbit coupling, where its volume is 0.9% smaller.", "The density of states is averaged over much less than 0.1 eV, and a mean over that range differs from it.", "The anisotropic transition temperature is from equations that let the gap vary over the Fermi surface, and follow the density of states away from the Fermi level. At a quarter of that temperature, the middle 90% of the states at the Fermi level have gaps of 0.039 to 0.066 meV, a spread of 49% of their mean. With a transition under 1 K, that spread is unsure, and isn't among the values.", "With an eighth of the points on the mesh for the Fermi surface, λ comes out 23% higher, and the transition 0.9 K higher. That is usually mostly the coarser mesh's own error, and no error bar. The full mesh's density of states is within 3% of the converged one. The phonons' own mesh wasn't refined. At q = (0.5, 0, 0.5) in the reciprocal axes of the cell that is given, where a distortion would double the primitive cell, the phonons are merely interpolated, so an instability there could be missed.", "The Fermi level lies on a narrow peak, where the density of states is 30% above its mean over about 0.2 eV either way. The smeared phonons don't feel that peak, and scattering would wash it out, so λ may be too high.", "The remaining notes are on the crystal's structure and ground state.", "Another structure of this formula, one from the Materials Project in space group Pnma, lies 58 meV per atom below the crystal."]}, "run_times": {"this_property": ["PBEsol single point (3 atoms, 200 k-points): 4 s on 4 vCPUs (Intel Xeon 6975P-C).", "PBEsol relaxation, 2 runs (3 atoms, 5 steps): 3 s (864 k-points) and 13 s (4,608 k-points) on 4 vCPUs (Intel Xeon 6975P-C).", "PBEsol+SOC DFPT electron–phonon coupling with its ground state, Boltzmann resistivity and Eliashberg equations (3 atoms, 864 k-points, 32-point q-mesh, 16,384-point fine k- and q-mesh): 20 min on 60 vCPUs (AMD EPYC).", "Together these used 20 vCPU-hours."]}}